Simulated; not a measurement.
{"formula": "Ag2Mo2O7", "space_group": "P-1", "property": "the electronic and static permittivities, Born charges and optical vibrations at Γ", "method": {"name": "the dielectric response, starting from the crystal as relaxed in PBE0", "program": "our DFT code", "run_in": "PBE0", "as_run": ["Our DFT code calculated the response to a field and the vibrations at Γ by perturbation theory in PBE0, for the relaxed crystal. The force constants come from a coarser k-mesh than usual, and are corrected by the change that r²SCAN shows between the two."], "by_quantity": ["birefringence: PBE0, of the electrons alone, at long wavelengths; in size", "refractive index: PBE0, of the electrons alone, at long wavelengths"], "in_general": "Perturbation theory gives the electronic permittivity and, except in most magnets, the Born charges. Where it can't take the ground state's functional, another stands in. Harmonic vibrations give the ions' part. Against measurements, r²SCAN's electronic permittivity was typically 5% off (HSE06's 2%), at worst 31% high or 66% low, and the top frequency 3%. Across 120 crystals, r²SCAN's static permittivity was typically 4% off below 20, and 21% above. Our DFT code gives the electrons' response and force constants. A repeat uses VASP. Our own scripts take slopes where runs give only forces or Berry phases, impose symmetry and sum rules, find the modes, and apply Gonze and Lee's formulas."}, "notes": ["Our DFT code calculated the response to a field and the vibrations at Γ by perturbation theory in PBE0, for the relaxed crystal. The force constants come from a coarser k-mesh than usual, and are corrected by the change that r²SCAN shows between the two."], "values": {"electronic_permittivity": 4.2, "static_permittivity": 14.5, "refractive_index": 2.049, "birefringence": 0.164, "lowest_optical_vibration_at_Γ_in_cm⁻¹": 29, "highest_vibration_at_Γ_without_the_longitudinal_shift_in_cm⁻¹": 1000, "highest_vibration_at_Γ_with_the_longitudinal_shift_in_cm⁻¹": 1021}, "structure": {"cell": {"a": 6.036, "b": 9.428, "c": 7.702, "alpha": 115.07, "beta": 91.81, "gamma": 122.71}, "sites": [["Ag", "2i", 0.3569, 0.2527, 0.2772], ["Ag", "2i", 0.132, 0.7456, 0.4974], ["Mo", "2i", 0.1206, 0.7174, -0.0176], ["Mo", "2i", 0.4476, 0.3095, 0.7964], ["O", "2i", 0.2465, 0.3697, 0.958], ["O", "2i", 0.0172, 0.7167, 0.7693], ["O", "2i", 0.2392, 0.0589, 0.6625], ["O", "2i", 0.3984, 0.3664, 0.6199], ["O", "2i", 0.1811, 0.6176, 0.192], ["O", "2i", 0.2909, 0.9548, 0.1822], ["O", "2i", 0.6014, 0.2991, 0.056]], "relaxed_in": "PBE0", "starting_structure": "a measured one from the Crystallography Open Database"}, "notes_on_the_results": {"notes": ["Electronic permittivity ε∞, with the ions held: principal values of 3.84, 4.24 and 4.51, with a mean of 4.20. Well below the gap and above the vibrations, the mean gives a refractive index of 2.049, and the birefringence is 0.164.", "Born charges in e, as means over directions, with their range over an element's sites: Ag +1.42 to +1.45, Mo +5.42 to +5.57, O −2.68 to −1.50.", "Static permittivity, with the ions free and the cell held: principal values of 9.05, 11.9 and 22.7, with a mean of 14.5. Of the 10.3 that the ions add to the mean, 3.84 comes from the vibration at 40 cm⁻¹ (kinetic energy 62% Ag, 22% Mo and 16% O). The polar vibrations' mean frequency, weighted by what each adds and taken over inverse squares, is 62 cm⁻¹.", "Optical vibrations at Γ, without the longitudinal shift, run from 29 to 1000 cm⁻¹, and number 63. The lowest one's kinetic energy is 93% Ag, and the highest one's 88% O and 12% Mo. With the field that a long polar wave brings, the highest frequency in any direction is 1021 cm⁻¹."]}, "run_times": {"this_calculation": ["Our DFT code, PBE0 DFPT Γ-point phonons with their ground state (22 atoms, 18 k-points): 66 min on 16 vCPUs (AMD EPYC).", "Our DFT code, r²SCAN DFPT Γ-point phonons with their ground state, 2 runs (22 atoms): 29 s (18 k-points) and 96 s (60 k-points) on 16 vCPUs.", "Our DFT code, PBE0 single point (22 atoms, 18 k-points): 26 s on 16 vCPUs (Intel Xeon).", "Our DFT code, PBE0 DFPT permittivity and Born charges with their ground state (22 atoms, 18 k-points): 9.8 min on 16 vCPUs (AMD EPYC).", "Together these used 21 vCPU-hours."]}}